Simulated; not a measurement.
{"formula": "La3Rh7Au2", "space_group": "R-3m", "property": "band gap", "method": {"name": "HSE06, without phonons or spin–orbit coupling", "program": "dft", "known_error": "In our tests HSE06 closed several narrow gaps, of up to 0.3 eV, and an optical one of 0.75 eV. A zero can also be false where the real crystal has a lower symmetry."}, "values": {"band_gap_eV": 0.0, "band_gap_with_spin_orbit_eV": null}, "structure": {"cell": {"a": 5.406, "c": 26.581}, "sites": [["La", "3a", 0, 0, 0], ["La", "6c", 0, 0, 0.1389], ["Rh", "3b", 0, 0, 0.5], ["Rh", "18h", 0.1652, 0.8348, 0.2478], ["Au", "6c", 0, 0, 0.3336]], "relaxed_in": "r²SCAN", "starting_structure": "a calculated one from the Alexandria database"}, "ground_state": {"method": "r²SCAN", "program": "dft", "energy_above_hull_meV_per_atom": 0, "band_gap_eV": 0.0, "band_gap_with_spin_orbit_eV": 0.0, "magnetic_order": "none"}, "notes_on_the_results": {"notes": ["HSE06 with spin–orbit coupling wasn't run, since so plain a metal would have no gap with it either."]}, "run_times": {"this_property": ["HSE06 single point with band energies (12 atoms, 64 k-points, bands at 7 k-points): 35 s on 16 vCPUs (AMD EPYC)."]}}